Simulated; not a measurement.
{"formula": "FeIr6Zn", "space_group": "P4/mmm", "property": "relaxed structure and formation energy", "method": {"name": "r²SCAN", "program": "dft", "known_error": "On magnetic metals in our tests, it missed measured formation enthalpies by 0.08 eV per atom and volumes by 2% on average. Its competing phases and elements may have used any of our builds. Put on one zero, their energies agreed within 0.13 meV per atom in nine of ten, but about one magnetic run in fifty ended in another state."}, "notes": ["A learned potential took the relaxation's first steps, and DFT finished it. No distortion of lower symmetry was looked for, except any that an order of spins or orbitals brings, so the crystal may be unstable against one.", "The values with spin–orbit coupling rest on a further run, with no atom moved and the spins started along c. All the others leave it out.", "The hull is built from a list of measured and predicted phases of these elements, in the same method. Most of those were relaxed by a learned potential and then loosely by DFT, which in a few left the potential's cell as it was.", "In our tests the cohesive energies of 22 transition metals missed by 0.4 eV per atom on average, and a compound carries its elements' errors in proportion.", "The states at the Fermi level are averaged over about 0.1 eV.", "A label such as Ir1 counts that element's sites, in the structure's order.", "The formation energy is relative to ferromagnetic bcc Fe, fcc Ir and hcp Zn.", "Our list of phases has no other structure of this formula, so none was compared.", "r²SCAN puts the magnetic metals Cr, Fe and Co too low in energy beside many of their compounds, so one that has been made can seem unstable, most of all where that element is among its competing phases. In our tests, the formation energies of CoSb, Co₂P, Zr₂Co, HfCo₂, FeGe, FeSi and Cr₃Si lay about 0.1 to 0.2 eV per atom above measured ones, but those of Pt's alloys with Cr or Fe (CrPt₃, FePt, FePt₃ and Fe₃Pt) lay about as far below.", "r²SCAN can give a metal moments that are too large, or that the real one lacks, and can choose the wrong order."], "values": {"formation_energy_eV_per_atom": -0.029, "energy_above_hull_meV_per_atom": 99, "cohesive_energy_eV_per_atom": 6.14, "band_gap_eV": 0.0, "states_at_fermi_level_per_eV_per_atom": 0.81, "unenhanced_sommerfeld_coefficient_mJ_per_K2_per_mol_of_atoms": 1.92, "density_g_per_cm3": 18.99, "volume_Å3_per_atom": 13.93, "magnetic_order": "antiferromagnetic", "kind_of_order_is_decided_in_this_method": true, "net_moment_μB_per_formula_unit": 0.0, "formation_energy_with_spin_orbit_eV_per_atom": -0.034, "band_gap_with_spin_orbit_eV": 0.0, "states_at_fermi_level_with_spin_orbit_per_eV_per_atom": 0.85, "dimensions_of_bonding": 3, "is_polar": false, "nearest_neighbours_Å": {"Fe–Ir": 2.68, "Ir–Ir": 2.68, "Ir–Zn": 2.7}, "neighbours": {"Fe": "12 Ir (8 at 2.68 and 4 at 2.70 Å) [cuboctahedron]", "Ir1": "8 Ir at 2.68 Å and 4 Fe at 2.70 Å [cuboctahedron]", "Ir2": "4 Zn at 2.70 Å and 8 Ir at 2.72 Å [cuboctahedron]", "Ir3": "2 Fe at 2.68 Å, 8 Ir (2 at 2.68, 4 at 2.70 and 2 at 2.72 Å) and 2 Zn at 2.72 Å [cuboctahedron]", "Zn": "12 Ir (4 at 2.70 and 8 at 2.72 Å) [cuboctahedron]"}, "shortest_distances_of_other_pairs_Å": {"Fe–Zn": 3.82, "Fe–Fe": 3.82, "Zn–Zn": 3.82}, "lowest_mixture_of_other_formulas": [{"formula": "FeIr7", "space_group": "Fm-3m", "share_of_atoms": 0.667, "formation_energy_eV_per_atom": -0.071, "structure_is_from": "Alexandria"}, {"formula": "IrZn", "space_group": "C2/m", "share_of_atoms": 0.167, "formation_energy_eV_per_atom": -0.24, "structure_is_from": "OQMD"}, {"formula": "FeIr2Zn", "space_group": "Fm-3m", "share_of_atoms": 0.167, "formation_energy_eV_per_atom": -0.242, "structure_is_by_analogy": true}], "energy_above_that_mixture_meV_per_atom": 99}, "structure": {"cell": {"a": 3.821, "c": 7.631}, "sites": [["Fe", "1a", 0, 0, 0], ["Ir", "1c", 0.5, 0.5, 0], ["Ir", "1d", 0.5, 0.5, 0.5], ["Ir", "4i", 0, 0.5, 0.2458], ["Zn", "1b", 0, 0, 0.5]], "relaxed_in": "r²SCAN", "before_relaxation": {"source": "a calculated one from the Alexandria database", "space_group": "P4/mmm", "cell": {"a": 3.852, "c": 7.672}, "sites": [["Fe", "1a", 0, 0, 0], ["Ir", "1c", 0.5, 0.5, 0], ["Ir", "1d", 0.5, 0.5, 0.5], ["Ir", "4i", 0, 0.5, 0.2441], ["Zn", "1b", 0, 0, 0.5]]}}, "run_times": {"relaxation_and_ground_state": ["The learned potential PET-OMat, first guess at the structure, which DFT may not use (8 atoms): 15 s on 4 vCPUs (AMD EPYC).", "r²SCAN single point, 9 runs: from 11 s (8 atoms, 72 k-points, spin-polarised) to 44 s (8 atoms, 810 k-points, spin-polarised) on 4 vCPUs (Intel Xeon), summing to 3.9 min.", "r²SCAN single point, 4 runs (16 atoms, spin-polarised): from 14 s (192 k-points, light settings) to 33 s (400 k-points) on 16 vCPUs (Intel Xeon), summing to 77 s.", "r²SCAN relaxation, 3 runs (spin-polarised): from 10 s (8 atoms, 384 k-points, 5 steps) to 34 s (16 atoms, 200 k-points, 5 steps) on 16 vCPUs, summing to 64 s.", "r²SCAN single point with band energies (16 atoms, 400 k-points, bands at 166 k-points, spin-polarised): 67 s on 16 vCPUs (Intel Xeon).", "r²SCAN single point with density of states (16 atoms, 108 k-points, 864-point k-mesh for the density of states, spin-polarised): 1.9 min on 16 vCPUs (Intel Xeon).", "r²SCAN+SOC single point with density of states (16 atoms, 108 k-points, 864-point k-mesh for the density of states): 57 s on 16 vCPUs (AMD EPYC).", "Together these used 2.0 vCPU-hours."]}}